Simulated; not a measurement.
{"formula": "ScTi3Sn2N2", "space_group": "P3m1", "property": "relaxed structure and formation energy", "method": {"name": "r²SCAN", "program": "dft", "known_error": "On compounds other than oxides and halides in our tests, it missed measured formation enthalpies by 0.06 eV per atom and volumes by 1.6% on average. Its competing phases and elements may have used any of our builds. Put on one zero, their energies agreed within 0.13 meV per atom in nine of ten, but about one magnetic run in fifty ended in another state."}, "notes": ["A learned potential took the relaxation's first steps, and DFT finished it. No distortion of lower symmetry was looked for, except any that an order of spins or orbitals brings, so the crystal may be unstable against one.", "The values with spin–orbit coupling rest on a further run, with no atom moved. All the others leave it out.", "The hull is built from a list of measured and predicted phases of these elements, in the same method. Most of those were relaxed by a learned potential and then loosely by DFT, which in a few left the potential's cell as it was.", "In our tests the cohesive energies of 22 transition metals missed by 0.4 eV per atom on average, and a compound carries its elements' errors in proportion.", "The states at the Fermi level are averaged over about 0.1 eV.", "A label such as Ti1 counts that element's sites, in the structure's order.", "Our list of phases has no other structure of this formula, so none was compared."], "structure": {"cell": {"a": 3.182, "c": 13.685}, "sites": [["Sc", "1a", 0, 0, 0], ["Ti", "1a", 0, 0, 0.3475], ["Ti", "1b", "1/3", "2/3", 0.4988], ["Ti", "1b", "1/3", "2/3", 0.8329], ["Sn", "1a", 0, 0, 0.6669], ["Sn", "1b", "1/3", "2/3", 0.1792], ["N", "1c", "2/3", "1/3", 0.4228], ["N", "1c", "2/3", "1/3", 0.9123]], "relaxed_in": "r²SCAN", "before_relaxation": {"source": "a calculated one from the Open Quantum Materials Database", "space_group": "P3m1", "cell": {"a": 3.189, "c": 13.729}, "sites": [["Sc", "1a", 0, 0, 0], ["Ti", "1a", 0, 0, 0.348], ["Ti", "1b", "1/3", "2/3", 0.4984], ["Ti", "1b", "1/3", "2/3", 0.8335], ["Sn", "1a", 0, 0, 0.6668], ["Sn", "1b", "1/3", "2/3", 0.1795], ["N", "1c", "2/3", "1/3", 0.423], ["N", "1c", "2/3", "1/3", 0.913]]}}, "values": {"formation_energy_eV_per_atom": -1.214, "energy_above_hull_meV_per_atom": 36, "cohesive_energy_eV_per_atom": 5.49, "band_gap_eV": 0.0, "states_at_fermi_level_per_eV_per_atom": 0.58, "unenhanced_sommerfeld_coefficient_mJ_per_K2_per_mol_of_atoms": 1.36, "density_g_per_cm3": 6.28, "volume_Å3_per_atom": 15.0, "magnetic_order": "none", "formation_energy_with_spin_orbit_eV_per_atom": -1.214, "band_gap_with_spin_orbit_eV": 0.0, "states_at_fermi_level_with_spin_orbit_per_eV_per_atom": 0.57, "dimensions_of_bonding": 3, "is_polar": true, "nearest_neighbours_Å": {"Ti–N": 2.11, "Sc–N": 2.19, "Ti–Sn": 2.92}, "neighbours": {"Sc": "3 N at 2.19 Å, 3 Ti at 2.93 Å, 3 Sn at 3.06 Å and 6 Sc at 3.18 Å", "Ti1 and Ti2": "3 N at 2.11 Å, 9 Ti (3 at 2.77 and 6 at 3.18 Å) and 3 Sn at 2.94 to 2.95 Å", "Ti3": "3 N at 2.13 Å, 3 Sn at 2.92 Å, 3 Sc at 2.93 Å and 6 Ti at 3.18 Å", "Sn1": "6 Ti (3 at 2.92 and 3 at 2.94 Å) and 6 Sn at 3.18 Å [anticuboctahedron]", "Sn2": "3 Ti at 2.95 Å, 3 Sc at 3.06 Å and 6 Sn at 3.18 Å [anticuboctahedron]", "N1": "6 Ti at 2.11 Å [NTi₆ octahedron, angles 82 to 98°]", "N2": "3 Ti at 2.13 Å and 3 Sc at 2.19 Å [NTi₃Sc₃ octahedron, angles 85 to 96°]"}, "lowest_mixture_of_other_formulas": [{"formula": "Ti6N5", "space_group": "C2/m", "share_of_atoms": 0.55, "formation_energy_eV_per_atom": -1.854, "structure_is_from": "Alexandria"}, {"formula": "ScSn", "space_group": "I4_1/amd", "share_of_atoms": 0.225, "formation_energy_eV_per_atom": -0.695, "structure_is_by_analogy": true}, {"formula": "Ti2Sn3", "space_group": "Cmce", "share_of_atoms": 0.188, "formation_energy_eV_per_atom": -0.303, "structure_is_from": "the Materials Project"}, {"formula": "ScSn2", "space_group": "I4_1/amd", "share_of_atoms": 0.037, "formation_energy_eV_per_atom": -0.473, "structure_is_from": "the Materials Project"}], "energy_above_that_mixture_meV_per_atom": 36}, "notes_on_the_results": {"notes": ["Through its 3 N, Sc shares edges with 3 Ti, and corners with 6 Sc (Sc–N–Sc 93°) and 3 Ti. Through their 3 N, Ti1 and Ti2 each share edges with 3 Ti, and corners with 9 Ti (Ti–N–Ti 98 to 180°). Through its 3 N, Ti3 shares edges with 3 Sc, and corners with 3 Sc and 6 Ti (Ti–N–Ti 96°). That count leaves out Sn.", "The formation energy is relative to hcp Sc (ferromagnetic in r²SCAN, unlike the real metal; the moments lower that metal by about 40 meV per Sc atom), ω-Ti (lower in r²SCAN than its usual form), grey Sn and N₂ molecules.", "No lower state came from starting with parallel or opposed spins. The first, coarse run had moments, which died in the relaxation."]}, "run_times": {"relaxation_and_ground_state": ["The learned potential PET-MAD, first guess at the structure, which DFT may not use (8 atoms): 17 s on 4 vCPUs (AMD EPYC).", "r²SCAN single point, 8 runs: from 8 s (8 atoms, 288 k-points, light settings) to 34 s (16 atoms, 144 k-points, spin-polarised, light settings) on 4 vCPUs (AMD EPYC), summing to 2.3 min.", "r²SCAN single point, 2 runs (16 atoms, 144 k-points, spin-polarised, light settings): 14 to 19 s each on 16 vCPUs (AMD EPYC).", "r²SCAN relaxation, 2 runs (8 atoms, 432 k-points, spin-polarised, 6 steps): 17 to 21 s each on 16 vCPUs (AMD EPYC).", "r²SCAN single point with band energies (8 atoms, 432 k-points, bands at 192 k-points): 10 s on 16 vCPUs (AMD EPYC).", "r²SCAN single point with density of states (8 atoms, 225 k-points, 1,800-point k-mesh for the density of states): 24 s on 4 vCPUs (AMD EPYC).", "r²SCAN+SOC single point with density of states (8 atoms, 225 k-points, 1,800-point k-mesh for the density of states): 19 s on 16 vCPUs (AMD EPYC).", "Together these used 39 vCPU-minutes."]}}